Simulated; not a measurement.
{"material": "amorphous Ca₀.₆Si₀.₄O₁.₄ on GaN", "family": "amorphous insulators on GaN and silicon carbide", "design": {"channel": "GaN", "host": "Ca", "guest": "Si", "share": 0.4, "nitrogen": 0}, "what": "one cell of amorphous Ca₀.₆Si₀.₄O₁.₄", "formula": "Ca28O66Si19", "method": "Quenched from the melt with the learned potential PET-MAD, which also gave the vibrations, and relaxed with its cell in r²SCAN (our DFT code). The gap with vibrations is from one snapshot, so its difference from the gap at rest is noisy. A gap is at Γ. It passes over one filled level for every 20 anions, and up to as many empty ones that are spread over fewer than ten atoms. The optical permittivity is from r²SCAN in VASP.", "check_against_measurements": {"summary": "Barriers for holes were compared with 18 photoemission values from three groups, mostly of simple oxides on GaN. A change of insulator within one group's values was 0.63 eV off, against 1.03 eV for predicting no change, but among the metal oxides alone it was hardly better than predicting no change. Barriers for electrons failed the same check (1.6 eV off, no better than no change), and oxynitrides, the interface's own dipole and the other properties are unchecked.", "properties": {"barrier for holes": {"bar": "missed, with an error in a change of 0.63 eV, where 0.5 was allowed and predicting no change gives 1.03", "least_change_taken_as_resolved": "0.65 eV"}}, "failed": {"barrier for electrons": "an error in a change of 1.63 eV, against a bar of 0.50 and 1.60 for predicting no change"}}, "known_limit": "Against 12 measured cases on GaN and SiC, ten of this method's conduction edges were within about 0.8 eV, as often high as low. MgO's was about 3 eV too low, and that of an oxide of Al and Ti 1.5 eV too high. So a change in the barrier for electrons between insulators was no better than predicting none.", "caveats": ["By our own rule, a cell is partly crystallised if its cations' strongest Bragg peak is over half a perfect crystal's. Glassy ones have 0.15 to 0.4 of it, and some lie between.", "The hybrid's gaps of these glasses can miss those of real films by about 2 eV either way. Silica's is 9.9 eV against a measured 8.9 (Afanas'ev and Stesmans, 2000), and MgO's barriers on GaN are 2.3 eV for holes and 0.1 for electrons, against a measured 1.2 and 2.8 (Supardan and colleagues, 2019)."], "quench_ps": 13.8, "partly_crystallised": false, "density_g_cm3": 2.677, "optical_permittivity_zz": 2.627, "gap_ev": {"r2scan": 4.166, "hse06": 5.106, "dielectric_dependent_pbe0": 6.981, "dielectric_dependent_pbe0_with_vibrations": 6.738}, "cations": {"Ca": {"anions_around": 5.75, "median_bond_angstrom": 2.37}, "Si": {"anions_around": 4.0, "median_bond_angstrom": 1.627}}, "largest_force_left_ev_angstrom": 0.04, "structure_from_learned_potential": {"lattice_angstrom": [[11.941, 0.0, 0.0], [0.0, 11.941, 0.0], [0.0, 0.0, 11.941]], "sites_fractional": [["O", 0.1096, 0.9415, 0.8577], ["O", 0.9575, 0.1028, 0.4017], ["O", 0.5944, 0.5123, 0.5824], ["O", 0.3291, 0.5324, 0.7156], ["Ca", 0.6519, 0.5871, 0.4064], ["Ca", 0.7314, 0.9079, 0.0163], ["Ca", 0.6333, 0.1727, 0.9606], ["Ca", 0.0337, 0.5128, 0.2904], ["O", 0.291, 0.8493, 0.2125], ["Si", 0.9523, 0.0021, 0.0853], ["O", 0.061, 0.6491, 0.512], ["Ca", 0.3655, 0.9114, 0.3823], ["Si", 0.6182, 0.7495, 0.8444], ["O", 0.779, 0.2933, 0.5211], ["O", 0.7648, 0.4743, 0.8307], ["Si", 0.689, 0.3889, 0.9001], ["Ca", 0.9024, 0.7285, 0.4432], ["O", 0.8053, 0.9872, 0.4996], ["O", 0.7341, 0.2474, 0.2998], ["Ca", 0.4689, 0.1628, 0.6574], ["O", 0.2995, 0.2119, 0.7323], ["Ca", 0.2708, 0.3739, 0.3533], ["O", 0.473, 0.9229, 0.1081], ["Ca", 0.5009, 0.4814, 0.7619], ["O", 0.1922, 0.2269, 0.4801], ["O", 0.7181, 0.7811, 0.7535], ["Ca", 0.7948, 0.0522, 0.3083], ["Si", 0.3557, 0.848, 0.0978], ["O", 0.5363, 0.876, 0.4387], ["O", 0.4908, 0.0885, 0.8545], ["O", 0.646, 0.9065, 0.2484], ["O", 0.5684, 0.9954, 0.6728], ["O", 0.8943, 0.995, 0.9663], ["Ca", 0.8651, 0.3044, 0.1622], ["O", 0.2042, 0.6108, 0.8957], ["O", 0.4223, 0.4959, 0.4302], ["O", 0.895, 0.8974, 0.1619], ["O", 0.678, 0.7277, 0.9646], ["O", 0.7525, 0.3192, 0.9985], ["Ca", 0.7906, 0.4671, 0.639], ["Si", 0.241, 0.1005, 0.4746], ["Si", 0.5748, 0.994, 0.8062], ["O", 0.3861, 0.1056, 0.4716], ["Si", 0.8457, 0.7257, 0.7139], ["O", 0.5418, 0.8676, 0.8573], ["O", 0.2123, 0.0433, 0.3538], ["O", 0.4533, 0.341, 0.5912], ["O", 0.2415, 0.7937, 0.4363], ["Si", 0.474, 0.409, 0.0122], ["O", 0.5903, 0.4715, 0.9637], ["Si", 0.1714, 0.9887, 0.9692], ["Ca", 0.562, 0.3605, 0.2234], ["Si", 0.0737, 0.5261, 0.5658], ["O", 0.2209, 0.0145, 0.5762], ["O", 0.7004, 0.0158, 0.8561], ["O", 0.8413, 0.5633, 0.3492], ["O", 0.9254, 0.1127, 0.1584], ["Ca", 0.1369, 0.8269, 0.583], ["Ca", 0.267, 0.3661, 0.6355], ["O", 0.8032, 0.6938, 0.1657], ["Si", 0.6887, 0.2723, 0.4266], ["Ca", 0.3638, 0.7624, 0.855], ["O", 0.6055, 0.3836, 0.4153], ["Ca", 0.057, 0.7535, 0.8617], ["O", 0.9037, 0.6541, 0.8106], ["O", 0.501, 0.2817, 0.0516], ["O", 0.8131, 0.6595, 0.6015], ["Si", 0.5591, 0.994, 0.1847], ["O", 0.9651, 0.4465, 0.564], ["O", 0.2148, 0.5247, 0.2483], ["O", 0.0035, 0.7272, 0.2584], ["Ca", 0.3564, 0.2147, 0.9093], ["Ca", 0.8824, 0.996, 0.7761], ["O", 0.891, 0.4957, 0.1418], ["O", 0.7183, 0.7673, 0.4081], ["Ca", 0.6711, 0.8779, 0.5701], ["O", 0.1747, 0.4665, 0.4927], ["O", 0.6113, 0.3107, 0.8207], ["O", 0.2798, 0.9035, 0.9935], ["O", 0.3898, 0.7263, 0.0473], ["Ca", 0.8371, 0.5937, 0.9666], ["Ca", 0.1589, 0.0915, 0.7326], ["Si", 0.803, 0.563, 0.2199], ["Ca", 0.5604, 0.641, 0.1097], ["Ca", 0.275, 0.5614, 0.0723], ["Ca", 0.2763, 0.6198, 0.4073], ["O", 0.2059, 0.1153, 0.9482], ["O", 0.1158, 0.5283, 0.6988], ["O", 0.5239, 0.6634, 0.809], ["Si", 0.4724, 0.1568, 0.3776], ["Ca", 0.9717, 0.2811, 0.4752], ["O", 0.2175, 0.7304, 0.7266], ["O", 0.6486, 0.0609, 0.1125], ["Ca", 0.0809, 0.1524, 0.2679], ["O", 0.4458, 0.4843, 0.1224], ["O", 0.9275, 0.8335, 0.6991], ["O", 0.4246, 0.2649, 0.3177], ["O", 0.9799, 0.0688, 0.6255], ["Ca", 0.127, 0.8664, 0.3106], ["Si", 0.5099, 0.4325, 0.5107], ["O", 0.0052, 0.8984, 0.4643], ["O", 0.9701, 0.7324, 0.0298], ["O", 0.0891, 0.9808, 0.0846], ["Si", 0.9269, 0.7586, 0.1532], ["O", 0.3754, 0.412, 0.9225], ["O", 0.5916, 0.1716, 0.4466], ["Si", 0.2198, 0.5961, 0.7599], ["Si", 0.9398, 0.0121, 0.5057], ["Si", 0.6079, 0.8118, 0.3448], ["O", 0.6758, 0.5186, 0.2116], ["O", 0.5436, 0.7097, 0.2862], ["O", 0.4892, 0.0588, 0.2815], ["O", 0.0188, 0.3229, 0.2899]]}, "structure_after_r2scan": {"lattice_angstrom": [[11.845, 0.118, 0.008], [0.118, 12.166, -0.252], [0.008, -0.252, 11.677]], "sites_fractional": [["O", 0.1333, 0.9343, 0.847], ["O", 0.9734, 0.0928, 0.3909], ["O", 0.6001, 0.5107, 0.5969], ["O", 0.3209, 0.5296, 0.7129], ["Ca", 0.6632, 0.601, 0.432], ["Ca", 0.729, 0.9012, 0.0162], ["Ca", 0.6283, 0.173, 0.9786], ["Ca", 0.0309, 0.5138, 0.2924], ["O", 0.298, 0.8693, 0.2174], ["Si", 0.9541, 0.9853, 0.0731], ["O", 0.0645, 0.6411, 0.5068], ["Ca", 0.3654, 0.9158, 0.3978], ["Si", 0.5963, 0.7487, 0.8412], ["O", 0.785, 0.2817, 0.5319], ["O", 0.7795, 0.4561, 0.8273], ["Si", 0.6974, 0.3746, 0.8913], ["Ca", 0.9064, 0.7323, 0.4511], ["O", 0.8095, 0.004, 0.4888], ["O", 0.7614, 0.2417, 0.3058], ["Ca", 0.4874, 0.1837, 0.6743], ["O", 0.3047, 0.2142, 0.7406], ["Ca", 0.2358, 0.355, 0.3412], ["O", 0.489, 0.9149, 0.1078], ["Ca", 0.4944, 0.484, 0.7661], ["O", 0.1829, 0.224, 0.5051], ["O", 0.6813, 0.7605, 0.7327], ["Ca", 0.8001, 0.0525, 0.2979], ["Si", 0.3638, 0.8557, 0.1012], ["O", 0.5387, 0.8862, 0.4483], ["O", 0.4842, 0.0905, 0.8759], ["O", 0.6516, 0.9102, 0.2582], ["O", 0.5652, 0.0105, 0.6805], ["O", 0.9037, 0.9607, 0.9487], ["Ca", 0.8664, 0.2994, 0.1535], ["O", 0.1972, 0.617, 0.8978], ["O", 0.4501, 0.5047, 0.4218], ["O", 0.8962, 0.8897, 0.1557], ["O", 0.6696, 0.7323, 0.9573], ["O", 0.7606, 0.3045, 0.9889], ["Ca", 0.7969, 0.4546, 0.6338], ["Si", 0.2437, 0.105, 0.481], ["Si", 0.5634, 0.9953, 0.8155], ["O", 0.3878, 0.1191, 0.4805], ["Si", 0.8157, 0.725, 0.6993], ["O", 0.5241, 0.8692, 0.8499], ["O", 0.2176, 0.0524, 0.3539], ["O", 0.4548, 0.3499, 0.5887], ["O", 0.2472, 0.787, 0.4326], ["Si", 0.4813, 0.4154, 0.0116], ["O", 0.6002, 0.4635, 0.9559], ["Si", 0.18, 0.9883, 0.9664], ["Ca", 0.5252, 0.4022, 0.2509], ["Si", 0.0755, 0.5218, 0.5611], ["O", 0.2308, 0.0103, 0.5734], ["O", 0.6918, 0.008, 0.8667], ["O", 0.8425, 0.5689, 0.3495], ["O", 0.9237, 0.1012, 0.1389], ["Ca", 0.148, 0.8311, 0.5819], ["Ca", 0.2667, 0.3596, 0.6379], ["O", 0.8017, 0.6883, 0.1619], ["Si", 0.6994, 0.2675, 0.4278], ["Ca", 0.3446, 0.7687, 0.8571], ["O", 0.6215, 0.3816, 0.4216], ["Ca", 0.0487, 0.7597, 0.8653], ["O", 0.8861, 0.6829, 0.8066], ["O", 0.5026, 0.2968, 0.0659], ["O", 0.8075, 0.6381, 0.5923], ["Si", 0.5635, 0.9933, 0.1928], ["O", 0.9704, 0.4409, 0.5461], ["O", 0.2153, 0.5183, 0.2487], ["O", 0.0027, 0.7261, 0.2617], ["Ca", 0.3488, 0.22, 0.923], ["Ca", 0.8654, 0.0033, 0.765], ["O", 0.8877, 0.4882, 0.1407], ["O", 0.7229, 0.7763, 0.4175], ["Ca", 0.6807, 0.9032, 0.5726], ["O", 0.1851, 0.4632, 0.4939], ["O", 0.6163, 0.297, 0.8114], ["O", 0.2949, 0.9161, 0.9955], ["O", 0.3837, 0.7314, 0.0503], ["Ca", 0.8325, 0.5941, 0.9566], ["Ca", 0.1637, 0.0957, 0.7319], ["Si", 0.7985, 0.5613, 0.2192], ["Ca", 0.5615, 0.6533, 0.1104], ["Ca", 0.2726, 0.5696, 0.0721], ["Ca", 0.284, 0.6103, 0.4115], ["O", 0.197, 0.117, 0.9568], ["O", 0.1041, 0.5272, 0.7009], ["O", 0.4993, 0.6618, 0.8241], ["Si", 0.4695, 0.1636, 0.3794], ["Ca", 0.9783, 0.2692, 0.4694], ["O", 0.2048, 0.7241, 0.7228], ["O", 0.6546, 0.0592, 0.1239], ["Ca", 0.0872, 0.1353, 0.2456], ["O", 0.4475, 0.5054, 0.1135], ["O", 0.8641, 0.8428, 0.6625], ["O", 0.4146, 0.2689, 0.3236], ["O", 0.9844, 0.0657, 0.6257], ["Ca", 0.1308, 0.8623, 0.3088], ["Si", 0.521, 0.4354, 0.5134], ["O", 0.01, 0.8953, 0.4653], ["O", 0.9745, 0.716, 0.0305], ["O", 0.0928, 0.9676, 0.0784], ["Si", 0.9257, 0.7514, 0.1537], ["O", 0.3819, 0.4105, 0.9187], ["O", 0.5956, 0.1758, 0.4386], ["Si", 0.211, 0.595, 0.7591], ["Si", 0.9462, 0.0128, 0.4991], ["Si", 0.6113, 0.8182, 0.3526], ["O", 0.6699, 0.5238, 0.214], ["O", 0.5461, 0.7188, 0.2917], ["O", 0.4812, 0.0605, 0.2825], ["O", 0.0473, 0.3132, 0.2835]]}, "run_times": ["r²SCAN and HSE06 on the channel's crystal in our DFT code (4 atoms): 11 s on 16 vCPUs (Intel Xeon).", "melt, quench and vibrations of the glass with PET-MAD, 6 runs (113 atoms): 1,828 to 2,548 s each on 4 vCPUs (AMD EPYC).", "r²SCAN relaxation of the glass in our DFT code, 6 runs (113 atoms): 233 to 663 s each on 16 vCPUs (AMD EPYC, Intel Xeon).", "levels of the glass in our DFT code, once with HSE06 and twice with dielectric-dependent PBE0, 6 runs (113 atoms): 206 to 513 s each on 16 vCPUs (AMD EPYC, Intel Xeon).", "melt and quench of the insulator on the channel with PET-MAD, 10 runs (297 atoms): 826 to 1,990 s each on 16 vCPUs (AMD EPYC, Intel Xeon).", "r²SCAN relaxation of the stack in our DFT code, 10 runs (387 atoms): 422 to 897 s each on 16 vCPUs (Intel Xeon)."]}